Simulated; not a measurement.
{"film": "amorphous In–Zn oxide (In:Zn = 5:1)", "defect": "one F in place of an O", "series": "F atoms in place of O in amorphous In–Zn oxide (In:Zn = 5:1), from site to site", "method": "Plane-wave PAW DFT in our DFT code, at the one k-point (¼, ¼, ¼) and at the film's own fixed lattice. r²SCAN found the structures, with the middle of a smooth cutoff at 330 eV in the searches and then at 540 eV. HSE06, DD-PBE0 and HISS are single points at those structures, at 510 eV. DD-PBE0 has 1/ε∞ = 0.244 of exact exchange, by the film's calculated ε∞, and HISS is a double range-separated hybrid. An even number of electrons was relaxed without spin, and then tested for a lower magnetic state in r²SCAN, but not in the hybrids. \"HSE06, relaxed\" is no single point, but has each structure converged again in HSE06. At each charge DFT relaxed starting structures about the site. Where a first round of those gave a form of the wanted sort, with an even number of electrons, a learned potential proposed more. The lowest form of that sort was taken, which needn't be the lowest in the cell. Where hops were searched, it then settled, step by step, into any lower minimum that it reaches with its charge kept, either over less than 0.2 eV or, if that minimum is no hop away, by a way no higher than its lowest hop. The film wasn't annealed about it. At +1 it's the ion F⁻ at the chosen O's site, or within 2.5 Å of it. At −1, r²SCAN searched for a form that traps two further electrons on metals, of which one lies within 4.2 Å of that site or of the ion. Where there is none, or the level (+1/−1) lies over the conduction edge, it's a shallow donor as far as this search shows, and any such trap is at most metastable. Its starts had the ion at or beside its site, so that form and level are for an ion that has had no time to diffuse away. Parting into a neutral vacancy and a distant ion is often lower, and is estimated apart, where both were calculated. That adds the vacancy's formation energy to that of the added ion that is its cell's lowest in r²SCAN, with no interaction or barrier. Charge 0 wasn't searched, since all three traps of one electron that we tested gave it to the band in a larger cell. A formation energy has the Fermi level at the same method's conduction edge, counts F from ½F₂ and O from ½O₂ at rest, and has Kumagai and Oba's correction for a charge's images. A level (q/q′) is the Fermi level at which those charges' lowest forms tie. Unless they say otherwise, levels are counted from the same method's conduction edge in the perfect cell, with its atoms at rest, so a positive one is in the band. The valence edge is that cell's highest filled level, and a level under it means that the holes would rather be in the band. Two charges' forms may lie at different places, and what is calculated from both then includes the energy of that move. The edges are from a 2×2×2 mesh through Γ. Electrons that spread over more than a quarter of the atoms are the band's, and give no value. Atoms' charges and spins, lengths and harmonic wavenumbers are r²SCAN's, the last with all but the defect's own atoms held. A free energy adds the ideal gases, those atoms' modes and an O₂'s spin states, less the chosen O's three modes for each O of the film that those atoms include or replace, and no other change in the film's vibrations or edges. To see whether the glass itself had relaxed, each of r²SCAN's forms was undone and relaxed, which can miss a gain. A form one hop away wasn't, and may include one. It's the end of a hop that was recorded, and others may end lower. In, Ga and Zn count as bonded to O, F or N within 2.65, 2.35 and 2.5 Å, and to Cl within 0.35 more. Two anions are bonded within 2.1 Å, or 2.3 with Cl. A metal's count of O leaves out an added O₂. Its bond to O is broken or made if it passes that length by 0.15 Å on both sides. Coordinates are in Å from the middle of the defect's anions, or from the O that has most of a lone hole, as are a form's distances to the chosen site and to other forms. The film's change leaves out any atom that is added or taken out, with its bonds.", "film's_making": "The film is modelled by 7 cubic, periodic and stoichiometric cells of 174 atoms, with no surface and no hydrogen of their own. A learned potential cooled each from a melt, at 30 K/ps from 1,900 to 700 K, at no pressure. Most compositions were cooled more slowly, but those like this one then tend to crystallise. 1 more of this film's cells was dropped for beginning to crystallise. r²SCAN relaxed the cells to zero pressure, though a cube keeps a shear stress of about 1 GPa, and aged them: it put a vacancy (neutral, and +2) or a proton at each O, or a hydride beside each metal atom, relaxed, undid that and relaxed again, and kept any form that was over 0.04 eV lower with no O–O or metal–metal bond. A wider search can still find lower ones. A sputtered or ALD film isn't made so, and its structure may differ.", "known_errors": "At 30 sites of ten such defects in three compositions, r²SCAN's search was repeated with up to twice the starts and other random shakes. Of their 55 forms, 51 kept their energy within 0.05 eV. The other four differed by 0.3 to 0.5 eV (20 to 35% of r²SCAN's mean gap), two each way, so a search can miss a lower form. The two that fell were among the five traps beside F or Cl, so the level (+1/−1) may well be too high, there by 0.15 eV. In cells four times as large, relaxed again in r²SCAN at the lower cutoff and with no new search, 55 formation energies moved by 0.13 eV, and 39 levels by 0.12 (root mean squares; both about 9% of that gap). Those of charged added O, of two holes and of two trapped electrons moved by up to 0.5. At the same structures, 16 r²SCAN levels differed in VASP by 0.04 eV, and 47 formation energies by 0.08 (root mean squares; 3 and 6% of that gap). From each method's conduction edge, 27 two-electron levels of added O, and of N, F or Cl in an O's place, lay on average 0.60 eV higher in r²SCAN than in the RPA with G₀W₀'s edge, and 0.42 higher in HSE06 (20 and 14% of G₀W₀'s gap). DD-PBE0's and HISS's differed from the RPA's by 2 and 4% of it (root mean squares).", "lab_check": "No energy or level of this defect in an amorphous film was compared with a measurement, so those and their trends with composition are unchecked. In crystals, the enthalpies of making ZnF₂ and GaF₃ from their metals' oxides and F₂, with O₂ given off, were compared with measured ones, at 298 K and with r²SCAN's harmonic modes. HSE06's were 2.5% off (0.05 eV for each F; a root mean square), within our bar of 0.2 eV, r²SCAN's and DD-PBE0's 3%, and HISS's 6%. In crystalline In₂O₃ and ZnO, r²SCAN's search found no form that traps further electrons. That agrees with measured films of In₂O₃ and (Mg,Zn)O, in which F is a shallow donor, though most of their F gives no carrier. HSE06's gap of amorphous InGaZnO₄ is 21% under measured ones, and DD-PBE0's and HISS's are 8 to 9% over.", "cell": {"atoms": "In60 Zn12 O102", "side_Å": 13.24, "film's_density_g/cm³": 6.63}, "site": "cell 3, site 164 (In2Zn), an O that was chosen at random, apart from its cell's others", "that_O_in_the_perfect_film": {"its_metals_(and_how_many_O_each_has)": "Zn at 1.93 Å (5 O), In at 2.10 Å (5 O), In at 2.14 Å (6 O)", "Bader_charge_e": -1.29, "electron's_potential_energy_over_the_mean_at_O_eV": 0.74, "atoms_within_3.5_Å_of_it_xyz": "O 0.00 0.00 0.00; Zn 1.53 0.33 -1.13; In -0.64 1.81 0.83; In -0.75 -1.74 -0.99; O 1.11 -1.86 -1.91; O -2.02 -1.97 0.70; O 2.16 -1.09 1.67; O -1.78 2.23 -0.92; O -1.67 -0.57 -2.52; O 0.88 1.55 -2.53; O 2.57 1.73 0.07; O 0.68 1.70 2.52; Zn 2.24 -2.20 -0.12; In -0.28 -2.45 2.08; In -1.19 1.57 -2.77; O 0.51 -3.37 0.36; In 2.66 0.89 1.99; O 3.28 -0.71 -0.96"}, "cell's_gap_eV": {"r²SCAN": 0.94, "HSE06": 1.91, "DD-PBE0": 2.54, "HISS": 2.8, "HSE06, relaxed": 2.0}, "calculated_static_permittivity_in_the_correction": 15.4, "charges": [{"charge": "+1", "starting_structures": "24, of which 1 went to another place or bonding", "it_is": "a fluoride ion", "its_anions": [{"atom": "F", "its_metals_(and_how_many_O_each_has)": "Zn at 2.06 Å (4 O), In at 2.23 Å (4 O), In at 2.39 Å (5 O)", "Bader_charge_e": -0.8}], "from_the_chosen_site_Å": 0.09, "film's_change": {"furthest_move": "In by 0.21 Å"}, "atoms_within_3.5_Å_xyz": "F 0.00 0.00 0.00; Zn 1.64 0.16 -1.24; In -0.65 1.92 0.94; In -0.76 -2.00 -1.05; O 1.13 -1.85 -1.87; O -1.74 2.11 -0.85; O -1.97 -2.02 0.68; O 2.08 -1.16 1.69; O 2.54 1.60 0.08; O 0.89 1.44 -2.48; O -1.64 -0.66 -2.45; O 0.67 1.58 2.51; Zn 2.28 -2.30 -0.03; In -1.17 1.48 -2.72; In -0.26 -2.55 2.11; In 2.69 0.81 2.03; O 0.51 -3.42 0.35", "its_own_atoms'_wavenumbers_cm⁻¹": [314, 266, 205], "formation_energy_eV": {"r²SCAN": -2.26, "HSE06": -2.12, "DD-PBE0": -1.84, "HISS": -1.81, "HSE06, relaxed": -2.05}, "of_which_the_images'_correction_in_r²SCAN_eV": 0.09, "to_add_for_a_free_energy_eV": {"against": "1 bar of F₂ and 0.2 bar of O₂", "100 °C": -0.06, "250 °C": -0.09, "400 °C": -0.12}}, {"charge": "−1", "starting_structures": "49, of which 29 shared their charge with a band, or had no bond to hold it", "it_is": "a fluoride ion, with two electrons trapped near it", "its_anions": [{"atom": "F", "its_metals_(and_how_many_O_each_has)": "Zn at 2.03 Å (4 O), Zn at 2.18 Å (4 O), In at 2.44 Å (5 O), In at 2.47 Å (5 O)", "Bader_charge_e": -0.81}], "trapped_electrons": {"of_the_highest_filled_level": "In with 3 O has 22% (and gains 0.76 e), In with 4 O has 12% (and gains 0.37 e)", "closest_of_those_metals": "In–In at 2.92 Å, against 4.00 in the perfect film"}, "from_the_chosen_site_Å": 4.32, "film's_change": {"furthest_move": "O by 1.09 Å", "move_over_0.5_Å": "3 O, 1 In and 1 Zn", "bonds_broken": "4 In–O and 1 Zn–O", "bonds_made": "2 In–O and 1 Zn–O"}, "atoms_within_3.5_Å_xyz": "F 0.00 0.00 0.00; Zn -0.68 1.62 -1.02; Zn -0.67 1.01 1.81; In 2.20 -0.41 0.96; In -0.95 -2.25 0.37; O -1.49 -0.87 1.99; O 0.57 0.77 -2.54; O 0.95 0.12 2.55; O 0.12 -2.27 -1.55; O 2.19 1.62 0.36; O 1.30 -2.39 0.90; O -1.54 2.42 0.74; O -2.15 0.86 -1.97; In -0.75 -0.93 -2.98; In 2.08 2.10 -1.69; O -2.64 -2.04 -0.93", "its_own_atoms'_wavenumbers_cm⁻¹": [346, 268, 221], "trapped_electrons'_Kohn–Sham_level_from_the_conduction_edge_eV": {"r²SCAN": -0.15, "HSE06": -0.67, "DD-PBE0": -1.27, "HISS": -1.17, "HSE06, relaxed": -0.78}, "formation_energy_eV": {"r²SCAN": 0.63, "HSE06": 0.45, "DD-PBE0": 0.18, "HISS": 0.2, "HSE06, relaxed": 0.41}, "of_which_the_images'_correction_in_r²SCAN_eV": 0.05, "to_add_for_a_free_energy_eV": {"against": "1 bar of F₂ and 0.2 bar of O₂", "100 °C": -0.06}}], "between_the_charges'_forms_in_r²SCAN_Å": {"+1 and −1": 4.3}, "levels_from_the_conduction_edge_eV": {"(+1/−1)": {"r²SCAN": 1.44, "HSE06": 1.28, "DD-PBE0": 1.01, "HISS": 1.0, "HSE06, relaxed": 1.23}}, "stablest_of_these_charges_at_the_conduction_edge,_before_any_hop": {"r²SCAN": "+1", "HSE06": "+1", "DD-PBE0": "+1", "HISS": "+1", "HSE06, relaxed": "+1"}, "those_methods_agree_on_it": true, "formation_energy_of_this_site's_bare_vacancy,_before_any_settling_elsewhere,_by_charge_eV": {"+2": {"r²SCAN": 1.78, "HSE06": 1.82, "DD-PBE0": 2.39, "HISS": 2.81, "HSE06, relaxed": 1.87}, "0": {"r²SCAN": 3.54, "HSE06": 3.27, "DD-PBE0": 3.29, "HISS": 3.7, "HSE06, relaxed": 3.28}}, "energy_of_filling_it_from_½F₂,_with_electrons_at_the_conduction_edge_eV": {"from charge 0 to +1": {"r²SCAN": -5.79, "HSE06": -5.39, "DD-PBE0": -5.12, "HISS": -5.51, "HSE06, relaxed": -5.34}, "from charge +2 to +1": {"r²SCAN": -4.04, "HSE06": -3.94, "DD-PBE0": -4.23, "HISS": -4.62, "HSE06, relaxed": -3.92}}, "if_it_parts_into_that_vacancy_and_a_distant_ion": {"added_ions_compared_in_this_cell": 2, "formation_energy_of_the_lowest_at_−1_eV": {"r²SCAN": -2.47, "HSE06": -2.38, "DD-PBE0": -2.66, "HISS": -3.03, "HSE06, relaxed": -2.47}, "its_sum_with_the_neutral_vacancy's_eV": {"r²SCAN": 1.07, "HSE06": 0.89, "DD-PBE0": 0.62, "HISS": 0.67, "HSE06, relaxed": 0.81}, "that_sum_over_the_searched_form_at_−1_eV": {"r²SCAN": 0.44, "HSE06": 0.44, "DD-PBE0": 0.44, "HISS": 0.47, "HSE06, relaxed": 0.41}, "level_(+1/−1)_with_that_sum,_from_the_conduction_edge_eV": {"r²SCAN": 1.66, "HSE06": 1.51, "DD-PBE0": 1.23, "HISS": 1.24, "HSE06, relaxed": 1.43}}, "notes": ["At charge −1 the ion lies 4.3 Å from its site, so that form may be better seen as an added ion near a neutral vacancy.", "At charge −1, in r²SCAN, the highest filled level lies over the conduction edge or within 0.3 eV of it, so in a larger cell the band may take its electrons.", "At charge −1, the film doesn't go back once the defect is undone, but in r²SCAN stays 0.24 eV over where it began.", "In r²SCAN, HSE06, DD-PBE0, HISS and relaxed HSE06 it's a shallow donor here, unless the ion can leave its site behind, and this form at −1 is at most metastable."], "note_on_the_runs": "A run of rough relaxations has up to four, with the time of all and the steps of the longest.", "run_times": ["rough r²SCAN relaxations of a search, in our DFT code, 32 runs (174 atoms): 88 to 2,013 s each on 4 vCPUs (AMD EPYC, Intel Xeon).", "relaxations with a learned potential, and not DFT (174 atoms): 10 s on one shared H100.", "r²SCAN relaxation and single point, in our DFT code, 4 runs (174 atoms): 207 to 463 s each on 8 vCPUs (AMD EPYC, Intel Xeon).", "single points in HSE06, DD-PBE0, HISS, with the search for lower states, in our DFT code, 3 runs (174 atoms): 40 to 49 s each on one H100.", "HSE06 relaxation and single point, in our DFT code, 3 runs (174 atoms): 23 to 27 s each on one H100.", "r²SCAN force constants by finite differences, in our DFT code, 3 runs (174 atoms): 181 to 466 s each on 8 vCPUs (AMD EPYC, Intel Xeon).", "the molecule F₂ in each method, with its modes, in our DFT code (2 atoms): 262 s on 8 vCPUs (AMD EPYC 9755).", "the molecule O₂ in each method, in our DFT code (2 atoms): 76 s on one H200.", "rough r²SCAN relaxations of a search, in our DFT code (174 atoms): 53 s on 8 vCPUs (AMD EPYC).", "single points in r²SCAN, HSE06, DD-PBE0, HISS, with the search for lower states, in our DFT code (174 atoms): 148 s on one H100.", "single points in HSE06, with the search for lower states, in our DFT code (174 atoms): 44 s on one H100."]}